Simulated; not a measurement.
{"formula": "CrAl7", "space_group": "Fm-3m", "property": "electric field gradients and quadrupole couplings", "method": {"name": "r²SCAN", "program": "dft", "known_error": "In our tests on 74 crystals, none a known magnet or with a U, 83 quadrupole couplings lay typically 10% from the measured ones, but small ones can be far off, and in four salts with nearly degenerate d orbitals Fe's Mössbauer splittings were mostly 1.6 to 3 times too large."}, "notes": ["The gradients are for atoms at rest. Vzz is the tensor's principal value of largest size. A coupling is the size of eQVzz/h, for the isotope's tabulated quadrupole moment Q (Stone, IAEA, INDC(NDS)-0833, 2021). A site's number counts its element's sites in the structure's order.", "The gradients are those of the magnetic state, whose order, uneven filling of the orbitals or slight distortion can give a site a gradient or an asymmetry that the structure's symmetry forbids. Where it makes a site's atoms differ, the largest is given. An NQR line leaves out the hyperfine field of that order, which would split it.", "The remaining notes are on the crystal's structure and ground state.", "r²SCAN puts the magnetic metals Cr, Fe and Co too low in energy beside many of their compounds, so one that has been made can seem unstable, most of all where that element is among its competing phases.", "r²SCAN can give a metal moments that are too large, or that the real one lacks, and can choose the wrong order."], "structure": {"cell": {"a": 7.925}, "sites": [["Cr", "4a", 0, 0, 0], ["Al", "4b", 0.5, 0.5, 0.5], ["Al", "24d", 0, 0.25, 0.25]], "relaxed_in": "r²SCAN", "starting_structure": "a calculated one from the Alexandria database"}, "values": {"sites": {"Cr": {"Vzz_1e21_V_per_m2": 0.0}, "Al1": {"Vzz_1e21_V_per_m2": 0.0}, "Al2": {"Vzz_1e21_V_per_m2": -0.83, "asymmetry": 0.34, "Vzz_axis": "along ⟨110⟩ (towards a neighbouring Cr)", "isotope": "27Al", "quadrupole_coupling_size_MHz": 2.95, "highest_NQR_line_MHz": 0.865}}}, "ground_state": {"method": "r²SCAN", "program": "dft", "energy_above_hull_meV_per_atom": 43, "magnetic_order": "ferromagnetic"}, "notes_on_the_results": {"notes": ["By Löwdin's projections, Al2's p orbital along the axis of Vzz holds 0.79 electrons, and the two across it 0.69 each on average. These counts move charge from anions to cations, so they compare only between sites with like neighbours, and to about 0.03 electron. In our tests an imbalance of under 0.2 electron followed the gradient poorly."]}, "run_times": {"this_property": ["r²SCAN single point with electric field gradients (8 atoms, 15×15×15 k-mesh, spin-polarised): 13 s on 16 vCPUs (AMD EPYC).", "r²SCAN single point with electric field gradients (8 atoms, 12×12×12 k-mesh, spin-polarised): 21 s on 4 vCPUs (AMD EPYC).", "r²SCAN single point (8 atoms, 9×9×9 k-mesh, spin-polarised): 17 s on 4 vCPUs (AMD EPYC).", "Together these used 6.0 vCPU-minutes."]}}